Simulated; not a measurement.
{"formula": "K3Pb2US6", "space_group": "C2/m", "property": "relaxed structure and formation energy", "method": {"name": "r²SCAN+rVV10", "program": "dft", "known_error": "On compounds of Pa to Cm in our tests, with or without rVV10, it missed over 50 measured formation enthalpies by 0.07 to 0.08 eV per atom and 147 volumes by 2.2% on average. Its competing phases and elements may have used any of our builds. Put on one zero, their energies agreed within 0.13 meV per atom in nine of ten, but about one magnetic run in fifty ended in another state."}, "notes": ["A learned potential took the relaxation's first steps, and DFT finished it. No distortion of lower symmetry was looked for, except any that an order of spins or orbitals brings, so the crystal may be unstable against one.", "The values with spin–orbit coupling rest on a further run, with no atom moved and the spins started along c. All the others leave it out. With Pa to Cm we haven't tested the coupling's effect on the formation energy against measurement, and it can differ much between functionals and between programs.", "The hull is built from a list of measured and predicted phases of these elements, in the same method. Most of those were relaxed by a learned potential and then loosely by DFT, which in a few left the potential's cell as it was.", "In our tests the cohesive energies of Th to Cm missed by up to 1 eV per atom.", "Without spin–orbit coupling, which lowers free atoms of Tl, Pb, Bi and Po, the cohesive energy is too high.", "A label such as K1 counts that element's sites, in the structure's order.", "The formation energy is relative to bcc K, fcc Pb, α-U and orthorhombic S₈.", "Our list of phases has no other structure of this formula, so none was compared.", "A partly filled 5f shell has several states in r²SCAN, and a calculation can end in one that is up to 0.1 eV per atom above the lowest, with another gap and another ranking of the magnetic orders.", "The moments on uranium are the spins alone, without the orbital moment, which opposes the spin and is usually as large or larger. The real moments on uranium, and their order, may be quite different, or they may vanish.", "Uranium has no stable isotope, so this crystal is radioactive.", "With spin–orbit coupling a gap in r²SCAN+rVV10 is usually too narrow, so it needn't be nearer the real one than the gap without.", "r²SCAN+rVV10 can choose the wrong magnetic order, or give one to a crystal that really has none."], "caution": "Some of these results are doubtful; see the notes after them.", "values": {"formation_energy_eV_per_atom": -1.357, "energy_above_hull_meV_per_atom": 0, "cohesive_energy_eV_per_atom": 4.14, "band_gap_eV": 1.48, "gap_is_direct": true, "least_direct_gap_eV": 1.48, "density_g_per_cm3": 4.88, "volume_Å3_per_atom": 27.27, "magnetic_order": "ferromagnetic", "kind_of_order_is_decided_in_this_method": false, "net_moment_μB_per_formula_unit": 1.0, "formation_energy_with_spin_orbit_eV_per_atom": -1.322, "band_gap_with_spin_orbit_eV": 1.23, "dimensions_of_bonding": 3, "is_polar": false, "nearest_neighbours_Å": {"U–S": 2.65, "Pb–S": 2.96, "K–S": 3.11}, "neighbours": {"K1": "6 S (4 at 3.11 and 2 at 3.38 Å) [KS₆ octahedron, angles 75 to 105°]", "K2": "6 S (2 at 3.12, 2 at 3.18 and 2 at 3.29 Å) [KS₆ octahedron, angles 74 to 101°]", "Pb": "6 S at 2.96 Å [PbS₆ octahedron, angles 77 to 97°]", "U": "6 S at 2.65 Å [US₆ octahedron]", "S1": "1 U at 2.65 Å, 2 Pb at 2.96 Å and 3 K (2 at 3.18 and 1 at 3.38 Å)", "S2": "1 U at 2.65 Å, 2 Pb at 2.96 Å and 3 K (1 at 3.11, 1 at 3.12 and 1 at 3.29 Å)"}, "lowest_mixture_of_other_formulas": [{"formula": "K3US4", "space_group": "P2/c", "share_of_atoms": 0.667, "formation_energy_eV_per_atom": -1.636, "structure_is_from": "Alexandria"}, {"formula": "PbS", "space_group": "Fm-3m", "share_of_atoms": 0.333, "formation_energy_eV_per_atom": -0.671, "structure_is_from": "the Materials Project"}], "energy_above_that_mixture_meV_per_atom": -43}, "structure": {"cell": {"a": 7.284, "b": 12.583, "c": 7.541, "beta": 108.76}, "sites": [["K", "2a", 0, 0, 0], ["K", "4g", 0, 0.3242, 0], ["Pb", "4h", 0, 0.1654, 0.5], ["U", "2d", 0, 0.5, 0.5], ["S", "4i", 0.2715, 0, 0.7108], ["S", "8j", 0.2201, 0.3493, 0.7091]], "relaxed_in": "r²SCAN+rVV10", "before_relaxation": {"source": "a calculated one from the Alexandria database", "space_group": "C2/m", "cell": {"a": 7.351, "b": 12.716, "c": 7.662, "beta": 108.77}, "sites": [["K", "2a", 0, 0, 0], ["K", "4g", 0, 0.3262, 0], ["Pb", "4h", 0, 0.1657, 0.5], ["U", "2d", 0, 0.5, 0.5], ["S", "4i", 0.2717, 0, 0.7064], ["S", "8j", 0.2185, 0.3503, 0.7066]]}}, "notes_on_the_results": {"notes": ["Another state ties with parallel spins, which are shown by convention.", "Through its 6 S, Pb shares edges with 3 Pb and 3 U. Through its 6 S, U shares edges with 6 Pb. That count leaves out K.", "The relaxed crystal is itself among the listed phases, one from Alexandria.", "The magnetic order is undecided, since the lowest states are too close to rank with confidence. The spins lie 7.3 Å or more apart and hardly couple, so they would be paramagnetic at all but the lowest temperatures.", "The gap depends on the order: in r²SCAN+rVV10 and on the same k-points, another state, with opposed spins and no net moment, has a gap that is 0.08 eV wider.", "The band gap is direct, at the zone-boundary point k = (0, 0, 0.5). Both edges of the gap belong to the majority spin. The valence bands are as high at the zone-boundary point k = (0, 1, 0), to within 0.01 eV. r²SCAN puts the filled 5f levels of uranium too high and the empty ones too low, so the real gap may be much wider than r²SCAN's. Here k is in the reciprocal axes of the conventional cell."]}, "run_times": {"relaxation_and_ground_state": ["The learned potential PET-OMat, first guess at the structure, which DFT may not use (12 atoms): 8 s on 4 vCPUs (Intel Xeon).", "r²SCAN+rVV10 single point, 7 runs (12 atoms): from 9 s (3×3×3 k-mesh, light settings) to 22 s (30 k-points, spin-polarised) on 4 vCPUs (AMD EPYC), summing to 1.7 min.", "r²SCAN+rVV10 single point, 8 runs (spin-polarised): from 9 s (24 atoms, 12 k-points, light settings) to 33 s (24 atoms, 90 k-points) on 16 vCPUs (AMD EPYC), summing to 1.9 min.", "r²SCAN+rVV10 relaxation (12 atoms, 30 k-points, spin-polarised, 6 steps): 64 s on 16 vCPUs (AMD EPYC).", "r²SCAN+rVV10 single point with band energies, 3 runs (12 atoms, spin-polarised): from 10 s (3×3×3 k-mesh, bands at 16 k-points) to 24 s (180 k-points, bands at 77 k-points) on 16 vCPUs (AMD EPYC), summing to 54 s.", "r²SCAN+rVV10+SOC single point with band energies, 2 runs (12 atoms, 3×3×3 k-mesh): 20 s (with a search for the band edges over many further k-points) and 21 s (bands at 16 k-points) on 16 vCPUs (AMD EPYC).", "Together these used 80 vCPU-minutes."]}}